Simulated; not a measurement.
{"formula": "BaNb0.5Sn0.5O3", "space_group": "Pm-3m", "property": "random alloy", "of": {"alloy": "BaNb1-xSnxO3", "x": 0.5}, "method": {"name": "r²SCAN on a special quasirandom cell of 80 atoms, at 0 K and without the entropy of mixing", "program": "The DFT code, and icet 4.0 for the arrangement", "known_error": "We have no test on such alloys, and in our tests on eight alloys of two metals, the mixing energy missed the measured or fitted one by 17 meV per atom on average, and by 48 in Cu–Au."}, "notes": ["In our tests on metals, r²SCAN made strong magnets' moments 14% too large on average, and gave moments to many that have no magnetic order, which can also shift a mixing energy.", "Without a U, r²SCAN's gap in a compound with moments on an open d shell can be several times too narrow, or missing.", "The distances are means over each shared site's 6 nearest atoms.", "The formation energy is relative to bcc Ba, bcc Nb, grey Sn and O₂ molecules."], "caution": "Some of these results are doubtful; see the notes after them.", "values": {"mixing_energy_meV_per_atom": 27.4, "interaction_parameter_eV_per_shared_site": 0.547, "formation_energy_eV_per_atom": -2.762, "net_spin_moment_μB_per_atom": 0.08, "mean_sizes_of_spin_moments_in_atomic_spheres_μB": {"Nb": 0.38}, "density_g_per_cm3": 6.89, "volume_Å3_per_atom": 14.02, "volume_above_vegards_law_percent": 0.6, "mean_nearest_neighbour_distances_Å": {"Nb–O": 2.06, "Sn–O": 2.06}}, "structure": {"cell": {"a": 4.124}, "sites": [["Ba", "1a", 0, 0, 0], [{"Nb": 0.5, "Sn": 0.5}, "1b", 0.5, 0.5, 0.5], ["O", "3c", 0, 0.5, 0.5]], "relaxed_in": "r²SCAN", "starting_structure": "one between the relaxed BaNbO3 and BaSnO3, both begun in the structure of BaNbO3, which is a calculated one from the Materials Project"}, "ground_state": {"method": "r²SCAN", "program": "dft", "energy_above_hull_meV_per_atom": 88}, "notes_on_the_results": {"notes": ["The cell has no gap in r²SCAN, so HSE06 wasn't run.", "Among measured and predicted phases the hull is of Ba5Nb4O15 (P-3m1), BaSnO3 (Pm-3m) and Sn, and lies 61 meV per atom below the end members in this structure, from which the mixing energy is taken.", "The mixing energy takes the end members on their usual meshes, and would be 28.1 meV per atom with them on the cell's own k-points. In our tests on small cells of metals, the k-points left errors of up to 4 meV per atom in the mixing energy.", "Neither end member was found to have moments, and the cell was started with parallel spins on Nb. Another cell, which was started without spin, gave a mixing energy of 32.9 meV per atom, at x = 0.5. No other start was tried, so a lower state may exist.", "The structure is the supercell's average, in BaNbO3's symmetry, and the atoms lie up to 0.07 Å from its sites. A learned potential took the relaxation's first steps, and DFT finished it."]}, "run_times": {"this_property": ["The learned potential PET-MAD, first guess at the structure, which DFT may not use, 2 runs (5 atoms): 8 to 13 s each on 4 vCPUs (AMD EPYC).", "r²SCAN single point, 9 runs: from 4 s (5 atoms, 256 k-points, light settings) to 10 s (10 atoms, 128 k-points, spin-polarised, light settings) on 4 vCPUs (Intel Xeon), summing to 63 s.", "r²SCAN relaxation (5 atoms, 9×9×9 k-mesh, 4 steps): 6 s on 4 vCPUs (Intel Xeon).", "r²SCAN single point with band energies (5 atoms, 686 k-points, bands at 140 k-points): 8 s on 4 vCPUs (Intel Xeon).", "r²SCAN single point, 5 runs (5 atoms): from 5 s (9×9×9 k-mesh) to 9 s (12×12×12 k-mesh) on 4 vCPUs (AMD EPYC), summing to 35 s.", "r²SCAN single point, 2 runs (80 atoms, 108 k-points): 4.2 min and 11 min (spin-polarised) on 16 vCPUs (AMD EPYC).", "r²SCAN relaxation, 2 runs (5 atoms): 6 s (128 k-points, 4 steps) and 6 s (5×5×5 k-mesh, 5 steps) on 4 vCPUs (AMD EPYC).", "r²SCAN relaxation, 2 runs (80 atoms, 60 k-points): 4.8 min (6 steps) and 7.5 min (spin-polarised, 4 steps) on 16 vCPUs (AMD EPYC).", "r²SCAN single point with band energies, 2 runs (5 atoms, 128 k-points): 5 s (bands at 4 k-points) and 7 s (bands at 49 k-points) on 4 vCPUs (AMD EPYC).", "The learned potential PET-OMat, relaxations of the shaken end members, with the choice of their supercell (80 atoms): 38 s on 4 vCPUs (AMD EPYC).", "icet and the learned potential PET-OMat, search for a special quasirandom structure, and its relaxation to start DFT from (80 atoms): 32 s on 4 vCPUs (Intel Xeon).", "r²SCAN relaxation, unconverged, 2 runs (80 atoms, 60 k-points, 6 steps): 6.5 min and 14 min (spin-polarised) on 16 vCPUs (AMD EPYC).", "Together these used 13 vCPU-hours.", "Its runs, timed or not, include those on its pure end members."]}}